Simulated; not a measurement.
{"material": "amorphous SiO₂/largely crystalline HfO₂ with an oxide layer of 75% Ti and 25% W", "family": "dipole layers between amorphous silica and largely crystalline hafnia", "design": {"dopant": "W", "codopant": "Ti", "share": 75}, "added_cations_1e14_per_cm2": {"Ti": 5.44, "W": 1.81}, "method": "Learned potentials made this structure. NEP89 quenched the two films, and PET-MAD relaxed them, and then, with every mass set to 25 u, melted the middle of the stack at 5000 K, held it at 3200 K for 4.5 ps, cooled it to 1400 K in 9 ps and then to 100 K, and relaxed it. r²SCAN in our DFT code at 500 eV (PAW, Γ point, dipole correction) then relaxed it for up to 12 steps, towards 0.12 eV/Å. Atoms tagged 0 stayed where the potentials put them, and those tagged 2 moved as one body. The undoped stacks' and crystalline oxides' values were calculated beforehand in our DFT code, with the same PAW files. A threshold shift is the vacuum step of a blank, which is the same stack with a layer of HfO₂, less this stack's.", "check_against_measurements": {"summary": "This method missed its check against measured shifts twice. At first, against the stack with no layer, only three of La, Al, Y, Mg and Sc had the right sign, where four were asked. The blank was brought in after that, and Ti, Ta, Sr and three lanthanides were tried, the last with Y standing in for them in the melt. Differences between layers were then 0.32 V off (root mean square), where 0.25 was allowed and predicting no change gives 0.44. Against the blank, ten of the 11 shifts were too negative, and two of the three measured as positive weren't reproduced. The most negative shift was about twice the largest reported for it, and for the four new elements with negative measured shifts, differences were no better than predicting none. So the check supports a large change's direction, and not its size. Most measured doses are unknown, and two values are inferred from abstracts. The other elements, and the gap, thickness and energy, are unchecked.", "properties": {"threshold shift": {"bar": "missed, with differences between layers 0.32 V off, where 0.25 was allowed and predicting no change gives 0.44, and two of three measured positive shifts not reproduced", "least_change_taken_as_resolved": "0.75 V"}}}, "limits": "There is no silicon channel, gate metal or fixed charge, and the layer was put at the interface by hand. The potentials have no explicit long-range electrostatics. PET-MAD's energies favour large dipoles more than r²SCAN's do, so it probably exaggerates differences between layers. The slab's free faces can set its gap. The melt's height is fixed by an assumed volume for each oxide, which the added thickness mostly repeats.", "zero_of_the_shifts": "The blank only adds HfO₂ to HfO₂, which should shift nothing, yet its vacuum step lies 0.26 ± 0.05 V from that of the stack with no layer, for an unknown cause. So the zero of these shifts is unsure by about that much, and those from the blank were mostly more negative than the measured ones. This layer's mean shift is negative from the blank and positive from the stack with no layer, so the calculation doesn't show which way it moves a threshold.", "cells": 125, "threshold_shift_V": {"mean": -0.244, "standard_error": 0.078}, "added_thickness_angstrom": {"mean": 2.939, "standard_error": 0.024}, "slab_gap_r2SCAN_plus_HSE06_opening_eV": {"mean": 3.989, "standard_error": 0.055}, "energy_per_cation_from_crystalline_oxide_eV": {"mean": 0.252, "standard_error": 0.032}, "single_cells_shifts_V": [0.35, 0.01, -1.69, -0.77, -0.87, -0.04, 0.89, -2.1, -0.51, 0.08, -0.64, -0.52, -0.89, -1.21, 0.22, -0.18, 0.84, -0.48, 0.76, -1.32, 0.22, -1.25, 0.15, 0.03, 1.57, -1.49, -0.78, 0.04, 0.96, -0.23, -0.63, 0.21, 0.57, 0.63, -1.03, -0.29, -0.67, -1.34, 0.06, 1.62, -0.13, -0.1, 0.26, 0.56, 0.23, 0.08, -0.88, -1.59, 0.89, 0.78, 0.06, -0.03, 0.82, -0.11, -0.67, -0.97, -0.97, -0.22, -0.1, -1.21, 0.46, -1.01, -0.11, -0.42, -0.77, -0.51, -0.1, 0.55, 0.14, 0.19, 0.63, -1.72, -0.22, -1.15, -1.57, -0.35, -0.86, -0.85, -0.42, -0.23, 0.17, -0.09, -0.74, -0.61, 1.39, -0.53, -0.92, 0.94, -3.3, 1.66, -1.7, 1.54, 0.24, 0.16, -0.14, -0.69, -2.1, -0.27, -0.35, 0.22, 0.62, 0.96, -0.3, -0.42, 0.15, -0.22, -3.42, 0.63, -1.71, -0.42, 0.55, 0.07, 0.68, -0.37, -0.18, -0.65, -1.21, 0.06, 0.12, 0.69, -0.55, 0.09, 0.56, 0.47, -0.25], "report": "Means over 125 cells, each ± its standard error. Learned potentials melted, quenched and relaxed them, and r²SCAN relaxed their middles further.\nLeft out: 3 because the gap was under 0.2 eV.\nThreshold shift from the blank: −0.24 ± 0.08 V. Single cells scatter by 0.88 V, with quartiles of −0.74, −0.18 and +0.22 V.\nThat is a dipole of −0.09 ± 0.03 D for each added cation, counted positive where the hafnia's side is positive.\nFrom the stack with no layer, the shift would be +0.01 ± 0.08 V. The check against measurements didn't settle which zero is better. The two zeros give opposite signs here.\nFormal ionic charges on the same atoms, with no electronic screening, would give −0.72 ± 0.36 V from the blank.\nIn 4 of the cells, HSE06 at fixed atoms moves the shift by −0.03 ± 0.02 V. That isn't included.\nMeasured with Ti alone, in other stacks: about +0.25 V for 1 nm of its oxide (Maeng et al., Applied Physics Letters 96, 082905, 2010).\nNo measured shift was compared for W.\nTi: effective coordination number 4.3, with Ti–O bonds of 1.87 Å. Of its oxygens, 29% also bind Si and 53% Hf. Its depths have a standard deviation of 2.0 Å.\nW: effective coordination number 4.5, with W–O bonds of 1.84 Å. Of its oxygens, 15% also bind Si and 53% Hf. Its depths have a standard deviation of 1.5 Å.\nAgainst the stack with no layer, Si–O–Si bridges change by −1.0 ± 0.2 a cell, and oxygens on just one Si by +2.0 ± 0.4. Against the blank, whose HfO₂ itself opens about two bridges, they change by +1.1 ± 0.2 and −2.2 ± 0.4.\nThickness added to the stack with no layer: +2.94 ± 0.02 Å. The melt was held 2.80 Å taller, by an assumed 38.6 Å³ for each added cation with its oxygen, so this thickness mostly repeats an input.\nGap of the whole slab: 3.99 ± 0.05 eV, against 5.10 in the blank. It is r²SCAN's mean of 2.81 eV, plus the 1.18 eV that HSE06 adds in 4 of the cells.\nIn r²SCAN the highest filled state lies 95% on O, with 46% in the two unmelted outer layers. In r²SCAN the lowest empty state lies 49% on Ti, 27% on O, 20% on W, with 1% in the two unmelted outer layers. A state's shares are as our DFT code divides it among the atoms, and another division would give other shares.\nEnergy to take in a cation from TiO₂ (space group 136, relaxed in r²SCAN in VASP) and WO₃ (space group 14, relaxed in r²SCAN in VASP): +0.25 ± 0.03 eV. It includes what the fast quench leaves in the glass.\nr²SCAN's root mean square force on the melted atoms was 0.18 eV/Å before it relaxed them. The largest force left in a cell has a median of 0.10 eV/Å, and is at most 1.75.", "run_times": ["melt and quench of 2 cells with the learned potential PET-MAD, 64 runs (170 atoms): 3,708 to 6,446 s each on 4 vCPUs (AMD EPYC).", "r²SCAN relaxation in our DFT code, 128 runs (170 atoms): 111 to 1,023 s each on 16 vCPUs (AMD EPYC, Intel Xeon).", "HSE06 single point in our DFT code, 4 runs (170 atoms): 633 to 946 s each on 16 vCPUs (AMD EPYC, Intel Xeon)."]}